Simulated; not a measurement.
{"formula": "Ca4Ag3Au", "space_group": "P4/mmm", "property": "optical response and colour of a metal", "method": {"name": "r²SCAN", "program": "dft", "known_error": "In our tests on 21 metals, its reflectance near 633 nm missed the measured one by 4 percentage points in the median, but by 19 to 28 in copper, TiN and AuAl₂, and in an earlier test by 38 in VN."}, "notes": ["The spectrum is that of independent particles, without local fields or spin–orbit coupling. The free electrons' damping isn't calculated, but taken as 0.1 eV. The transitions between bands are smeared by 0.1 eV, and their lifetimes, which would smooth peaks and dips, are left out.", "A reflectance is a flat surface's at normal incidence, and the colour is that of its mirror reflection in daylight. They and ε are means over polarisations. The film is free-standing and has that mean ε, and the sunlight is AM1.5G. The sphere is far smaller than the wavelength, and a value for a range is a mean over photon energy. The dip is the lowest clear local minimum from 390 to 750 nm, and its place is only rough.", "r²SCAN puts the filled d bands of Ag too high, so any transitions from them begin too low, in a true metal by some tenths of an eV.", "The lowest plasmon is taken as the first energy at which ε₁ rises through zero with an ε₂ under 2, or under 5 if that zero is sharp. The strongest peak of energy loss can lie far higher. Over 8 eV ε₁ often grazes zero, so the plasmon can be many eV wide, and another zero could have counted. Its energy hasn't been tested against measurement."], "caution": "The crystal's structure or ground state is in some doubt; see the notes after the results.", "structure": {"cell": {"a": 3.674, "c": 14.585}, "sites": [["Ca", "2g", 0, 0, 0.1264], ["Ca", "2g", 0, 0, 0.3807], ["Ag", "1c", 0.5, 0.5, 0], ["Ag", "2h", 0.5, 0.5, 0.2515], ["Au", "1d", 0.5, 0.5, 0.5]], "relaxed_in": "r²SCAN", "starting_structure": "a calculated one from the Alexandria database"}, "values": {"unscreened_plasma_energy_of_free_electrons_eV": 6.17, "polarisation_of_plasmon_and_onset": "none, as they are those of the mean ε", "lowest_plasmon_eV": 10.27, "interband_onset_eV": null, "reflectance_percent": {"450 nm": 50, "550 nm": 61, "633 nm": 67, "650 nm": 65}, "permittivity_at_633_nm": {"ε1": -8.6, "ε2": 8.5}, "dip_in_reflectance": {"wavelength_nm": 710, "reflectance_percent": 62}, "interband_ε2": {"0.5 eV": 7.3, "0.75 eV": 3.0, "1 eV": 3.0, "1.25 eV": 4.7, "1.5 eV": 5.5, "2 eV": 7.2, "3 eV": 4.2, "5 eV": 3.2}, "plasmonic_quality_−ε1/ε2_at_633_nm": 1.0, "colour_CIELAB": {"L*": 83, "a*": 3, "b*": 11, "C*": 11}, "sunlight_absorbed_by_an_opaque_piece_percent": 29, "daylight_through_a_10_nm_film_percent": 52, "width_of_hyperbolic_range_eV": 0.0, "absorption_of_a_small_sphere_in_water_um2_per_um3": {"400 to 700 nm": 45, "700 to 1350 nm": 7.4}, "mean_interband_ε2_from_800_to_2500_nm": 4.1}, "ground_state": {"method": "r²SCAN", "program": "dft", "energy_above_hull_meV_per_atom": 32, "magnetic_order": "none"}, "notes_on_the_results": {"notes": ["The free electrons' plasma energy is 6.17 eV (6.1 across c and 6.2 along c). The mean ε₁ first rises through zero at 3.95 eV, but with an ε₂ of 2.5 that is too damped to count as a plasmon. With such a loss a zero counts only if its width is under a fifth of its energy, and this one's width is 1.11 eV. The lowest zero that is sharp, or has little loss, is the plasmon at 10.27 eV.", "Up to 8 eV, the mean ε₂ of the transitions between bands has local peaks of 9.1 at 1.8 eV and 4.8 at 4.6 eV. It is already over 1 at 0.3 eV, the lowest energy that is looked at, so no onset is given. A clear window, in which it stays under 1 just above the plasmon, is looked for only where the plasmon lies under 5 eV.", "At 633 nm, depending on the polarisation, it reflects 68% across c and 63% along c, a contrast of 5 points.", "Between 0.5 and 5 eV, a small sphere of it in water absorbs with its most prominent peak at 3.52 eV, where its cross-section for each volume is 82 μm² per μm³ and ε is −1.5 + 3.2i. The sphere's plasmon needs ε₁ near −3.5 and a small ε₂.", "From 7.52 eV to 7.92 eV, ε₁ is negative for one polarisation and positive for another, and that is the widest of several such stretches. But to count as hyperbolic it has to be larger in size than ε₂ in both, and no such range is 0.05 eV wide. Within that stretch it comes nearest at 7.83 eV, where ε is 0.18 + 3.3i across c and −0.15 + 3.0i along c.", "The remaining notes are on the crystal's structure and ground state.", "Another structure of this formula, one from OQMD in space group Pmm2, lies 30 meV per atom below the crystal."]}, "run_times": {"this_property": ["r²SCAN single point with independent-particle optics (8 atoms, 288 k-points, 136 bands, k·p interpolation between the k-points): 89 s on 4 vCPUs (Intel Xeon)."]}}